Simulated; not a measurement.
{"material": "amorphous Si₄₅B₃₇N₁₈ at 2.664 g/cm³", "family": "covalent amorphous films", "design": {"base": "Si", "second": "N", "second_percent": 18, "third": "B", "third_percent": 37, "fourth": null, "fourth_percent": 0, "packing": 104}, "nominal_atomic_percent": {"B": 37.0, "N": 18.0, "Si": 45.0}, "method": "One cell of this glass, which learned potentials quenched from the melt and DFT then relaxed. One cell's values scatter about the glass's. Springs hindered gas molecules from forming while it was hot, and where there is Si they also hinder any O from bonding to C or H. The density is an input. So fast a quench leaves far more dangling bonds than a real film has, and the composition may really crystallise or unmix. VASP then calculated the cells in r²SCAN+rVV10 at one k-point, without spin. A cell counts as relaxed if no force is over 0.15 eV/Å. A learned potential proposes how the ions follow a strain or a field, and directions in which it slides are pinned. That can leave one cell's modulus a fifth too high. The moduli are Voigt's averages, an upper bound. Neighbours are counted within 0.4 Å of the sum of their covalent radii but not across four-membered rings, and their means are over the atoms other than hydrogen. The mean bond length averages each kind of bond's median, and leaves out bonds to hydrogen. The formation energy is from the elements' crystals and molecules, whose runs had their own cutoff and k-meshes, with no correction. The electrons' responses are plain r²SCAN's. The spectrum is of independent electrons on a finer mesh, with the empty bands raised by HSE06's shift. The index is at 633 nm, from ε∞ in a finite field, with that spectrum's dispersion. A defect's absorption can pull a cell's index below √ε∞.", "check_against_measurements": {"summary": "Against measurements on deposited films, at their measured densities, this method's mean error, and its root-mean-square error in a change, were: Young's modulus 15% high and 31% (9 cases, and 4 with no value); index 31% high and 76% (10 cases, and 7 with no value); dielectric constant κ 4% low and 23% (13 cases, and 1 with no value). Over amorphous materials of all sorts, they were 1% high and 2% for 50 bond lengths, and 1% high and 13% for 53 coordination numbers. The index did no better than predicting no change. No formation energy or thermal conductivity was compared.", "properties": {"Young's modulus": {"bar": "missed, with an error in a change of 31%, against a bar of 22% and 143% for predicting no change", "least_change_taken_as_resolved": "37%"}, "dielectric constant κ": {"bar": "missed, with an error in a change of 23%, against a bar of 15% and 40% for predicting no change", "least_change_taken_as_resolved": "27%"}, "mean bond length": {"bar": "missed, with an error in a change of 2.7% among films, against a bar of 2% and 22% for predicting no change", "least_change_taken_as_resolved": "4%"}, "mean coordination number": {"bar": "missed, with an error in a change of 13% (15% among films), against a bar of 10% and 69% for predicting no change", "least_change_taken_as_resolved": "17%"}}, "failed": {"refractive index": "an error in a change of 76%, against a bar of 3.5% and 18% for predicting no change"}}, "atoms_in_the_cell": {"B": 38, "N": 18, "Si": 46}, "density_g_per_cm3": 2.664, "youngs_modulus_gpa": 212.234, "mean_coordination": 4.412, "mean_bond_length_angstrom": 1.946, "formation_energy_ev_per_atom": -0.08, "pressure_gpa": 1.412, "bulk_modulus_gpa": 142.255, "shear_modulus_gpa": 84.802, "failures": [], "structure_from_the_learned_potential": {"cubic_cell_side_angstrom": 10.681, "positions_angstrom": {"B": [[6.066, 3.217, 0.133], [9.09, 8.853, 2.528], [1.292, 9.39, 1.0], [3.985, 7.543, 4.768], [1.621, 2.061, 6.74], [5.105, 2.573, 5.786], [5.69, 1.509, 10.481], [5.582, 4.348, 9.529], [2.033, 0.661, 7.768], [1.327, 3.996, 8.974], [3.086, 10.494, 6.728], [0.468, 1.666, 0.499], [5.072, 1.256, 8.77], [4.93, 6.006, 9.689], [8.216, 9.898, 1.501], [0.618, 10.652, 8.893], [1.061, 0.011, 10.6], [8.479, 2.365, 9.356], [10.327, 1.63, 1.911], [0.498, 3.162, 7.633], [10.588, 1.609, 3.653], [7.47, 3.824, 9.709], [4.686, 2.772, 9.831], [2.116, 1.312, 0.223], [2.809, 8.773, 2.908], [2.612, 8.116, 0.563], [7.489, 6.927, 1.858], [6.431, 0.84, 7.702], [9.382, 2.645, 2.686], [2.308, 0.305, 9.486], [7.362, 2.071, 10.631], [3.646, 0.227, 8.425], [9.647, 6.408, 2.929], [0.443, 1.441, 7.762], [8.071, 3.421, 8.1], [7.977, 1.472, 7.982], [6.561, 4.322, 8.084], [6.968, 0.777, 9.371]], "N": [[6.485, 4.214, 3.37], [3.06, 8.563, 4.299], [4.845, 6.824, 3.894], [10.198, 9.805, 8.469], [3.381, 7.976, 1.871], [8.708, 7.437, 2.451], [7.499, 5.58, 1.312], [1.886, 9.863, 2.374], [0.818, 8.259, 5.937], [9.38, 10.414, 5.83], [8.465, 2.936, 5.437], [0.298, 6.511, 2.397], [10.047, 9.195, 3.594], [9.167, 5.394, 3.922], [6.267, 7.693, 1.816], [6.946, 5.685, 5.569], [4.645, 5.41, 1.601], [8.827, 7.619, 5.786]], "Si": [[4.745, 7.005, 2.2], [3.035, 4.904, 1.027], [1.499, 6.691, 6.465], [9.026, 1.128, 4.776], [5.555, 2.684, 3.842], [5.66, 5.431, 4.514], [3.962, 6.919, 6.713], [1.998, 9.458, 5.413], [8.349, 3.863, 3.798], [6.398, 9.4, 2.193], [8.292, 1.214, 1.489], [4.83, 3.15, 7.822], [1.711, 4.83, 4.847], [9.549, 0.361, 7.417], [2.75, 3.073, 10.285], [9.991, 6.716, 9.911], [6.364, 9.774, 6.685], [1.292, 5.057, 2.533], [7.776, 8.0, 7.183], [6.132, 4.54, 1.569], [5.828, 9.991, 4.418], [9.084, 8.599, 8.995], [8.664, 4.989, 0.138], [0.481, 7.592, 0.995], [4.213, 0.783, 5.327], [10.499, 3.647, 1.263], [3.736, 9.383, 10.07], [9.472, 4.026, 6.81], [6.317, 6.111, 7.192], [10.475, 2.482, 9.491], [6.98, 2.657, 6.545], [7.461, 9.618, 10.24], [3.928, 4.287, 5.477], [5.673, 7.969, 9.64], [9.95, 8.812, 5.301], [0.642, 10.402, 3.598], [2.941, 6.542, 10.003], [8.672, 5.944, 5.505], [3.299, 2.11, 3.57], [4.399, 9.007, 7.642], [1.134, 5.951, 8.705], [2.583, 3.646, 7.464], [7.105, 1.004, 3.511], [1.321, 2.514, 4.812], [2.963, 0.677, 1.849], [4.936, 0.013, 0.944]]}}, "structure_relaxed_by_dft": {"cubic_cell_side_angstrom": 10.681, "positions_angstrom": {"B": [[6.07, 3.236, 0.176], [9.078, 8.878, 2.617], [1.283, 9.43, 1.005], [3.996, 7.545, 4.791], [1.473, 2.035, 6.611], [5.235, 2.469, 5.704], [5.717, 1.534, 10.547], [5.563, 4.338, 9.578], [2.404, 1.002, 7.567], [1.392, 4.011, 8.866], [3.23, 10.485, 6.703], [0.385, 1.701, 0.426], [5.111, 1.183, 8.85], [4.924, 5.998, 9.638], [8.121, 9.994, 1.727], [0.319, 10.6, 9.12], [1.01, 0.025, 10.619], [8.515, 2.494, 9.344], [10.346, 1.701, 1.872], [0.523, 3.116, 7.556], [10.603, 1.595, 3.58], [7.405, 3.876, 9.679], [4.674, 2.789, 9.899], [2.025, 1.361, 0.16], [2.83, 8.795, 2.911], [2.577, 8.128, 0.545], [7.473, 6.948, 1.873], [6.465, 0.822, 7.744], [9.308, 2.609, 2.67], [2.014, 0.665, 9.237], [7.394, 2.098, 10.603], [3.613, 0.198, 8.518], [9.627, 6.445, 2.925], [0.647, 1.329, 7.974], [8.078, 3.471, 8.076], [8.025, 1.502, 8.0], [6.523, 4.279, 8.055], [6.942, 0.788, 9.413]], "N": [[6.485, 4.157, 3.381], [3.085, 8.592, 4.302], [4.841, 6.799, 3.912], [10.038, 9.751, 8.535], [3.36, 7.972, 1.874], [8.673, 7.476, 2.488], [7.483, 5.599, 1.343], [1.895, 9.9, 2.385], [0.866, 8.283, 5.976], [9.462, 10.471, 5.865], [8.483, 2.922, 5.39], [0.267, 6.535, 2.367], [10.079, 9.16, 3.663], [9.15, 5.414, 3.915], [6.228, 7.686, 1.81], [6.948, 5.668, 5.569], [4.613, 5.362, 1.678], [8.867, 7.606, 5.886]], "Si": [[4.708, 6.976, 2.22], [3.039, 4.922, 0.986], [1.495, 6.672, 6.418], [9.076, 1.127, 4.739], [5.604, 2.547, 3.751], [5.632, 5.383, 4.549], [3.95, 6.92, 6.708], [2.044, 9.483, 5.443], [8.336, 3.881, 3.767], [6.281, 9.365, 2.272], [8.432, 1.232, 1.353], [4.945, 3.011, 7.876], [1.727, 4.861, 4.709], [9.613, 0.378, 7.469], [2.741, 3.099, 10.268], [10.017, 6.689, 9.919], [6.403, 9.732, 6.736], [1.259, 5.081, 2.429], [7.747, 7.947, 7.26], [6.123, 4.539, 1.604], [5.861, 9.914, 4.482], [8.955, 8.531, 9.127], [8.625, 5.022, 0.13], [0.457, 7.657, 0.999], [4.297, 0.745, 5.272], [10.423, 3.673, 1.228], [3.746, 9.365, 10.086], [9.476, 3.986, 6.749], [6.278, 6.068, 7.198], [10.507, 2.655, 9.447], [7.022, 2.687, 6.536], [7.364, 9.638, 10.346], [3.866, 4.153, 5.433], [5.616, 7.957, 9.707], [9.98, 8.814, 5.372], [0.656, 10.394, 3.635], [2.915, 6.55, 9.996], [8.669, 5.945, 5.505], [3.322, 2.04, 3.522], [4.395, 9.0, 7.637], [1.143, 5.962, 8.652], [2.715, 3.396, 7.457], [7.205, 0.811, 3.42], [1.305, 2.549, 4.706], [2.909, 0.684, 1.758], [4.925, 0.028, 0.964]]}}, "run_times": ["melt and quenches on learned NEPs in LAMMPS, and an anneal on PET-MAD-S 1.6, 6 runs (98 to 102 atoms): 4,528 to 6,436 s each on 4 vCPUs (AMD EPYC).", "r²SCAN+rVV10 relaxation in VASP, 6 runs (98 to 102 atoms): 361 to 1,093 s each on 16 vCPUs (AMD EPYC, Intel Xeon).", "r²SCAN response to a field in VASP, 3 runs (98 to 102 atoms): 1,039 to 2,110 s each on 16 vCPUs (AMD EPYC, Intel Xeon).", "r²SCAN+rVV10 force constants in VASP, 3 runs (98 to 102 atoms): 548 to 569 s each on 16 vCPUs (AMD EPYC).", "r²SCAN+rVV10 elastic constants in VASP, 6 runs (98 to 102 atoms): 591 to 1,033 s each on 16 vCPUs (AMD EPYC, Intel Xeon).", "HSE06 levels in VASP, 4 runs (98 to 102 atoms): 70 to 97 s each on 16 vCPUs (AMD EPYC, Intel Xeon).", "r²SCAN optical spectrum in VASP, 4 runs (98 to 102 atoms): 279 to 432 s each on 16 vCPUs (AMD EPYC).", "r²SCAN response to a field in VASP, with no result: 65 s on 16 vCPUs (AMD EPYC)."]}